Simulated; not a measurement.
{"series": "Wet etching by H₂O₂, as an oxidant, with 3 further water molecules: Si(OH)–GeH₃, with SiH₃ or GeH₃ on the centre", "what_changes": "the number of GeH₃ groups on the centre", "about": "These values are gathered from the members' own records, and the series may have further members that aren't given here. A pair of members is compared in the methods that have both. The methods disagree on it if two put it in opposite orders, each by more than any stated margin, and it's otherwise too close to tell if one is within that margin. Signs are counted likewise. A percentage is null where the mean size is within the margin. Agreement between methods doesn't show that they're right.", "quantities": [{"quantity": "the free-energy barrier at 25 °C, in kJ/mol, as the largest rise from the separate reactants, their complex or an intermediate", "methods_and_checks": ["Each cluster is a free molecule, whose name gives the bond that breaks after a dash, or as atoms 1 and 2 of its SMILES, and one step's rate isn't a film's etch rate. The functionals' values are def2-TZVPD single points by PySCF 2.15.1, in SMD water unless another continuum is named, on B3LYP-D4's structures, which a learned potential proposed, and with B3LYP-D4's vibrations. Any CCSD(T) is Psi4 1.11's DLPNO, with MP2's correction to the basis limit and ωB97M-V's solvation. The separate reactants are the cluster alone, and the etchant with its waters, each at 1 mol/L but for water, which is pure. Every method's barrier is along the path whose top is the lowest found by ωB97M-V, though it may start from a minimum beside that path, and every method's highest free energy is on that same path, which needn't be the lowest by the other methods. These calculations missed their check against measurements. ωB97M-V's barriers are 13 kJ/mol (17%) off on average for molecules in water, and order 49 of 53 clearly different pairs rightly, but its differences are about as far off as the measured ones are large. Against films' etch rates it's 27 kJ/mol (30%) off for Si, Ge and their compounds, and 44 (54%) too low for metals' oxides. It orders only 24 of 35 clear pairs of films rightly, and wrongly makes nitride faster than silica in dilute HF, and Ge slower than Si in H₂O₂.", "In our oxidations by peroxides, ωB97M-V is on average 14 kJ/mol (about 12% of the barrier) above CCSD(T) at 100 highest saddles whose O–O is over 1.7 Å, by up to 49, but on average level with it at 292 shorter ones. So a barrier with a long O–O is probably too high, and its choice between two mechanisms with unlike O–O lengths is unreliable.", "The products' complex is the lowest oxidised form that was found, which may lie further steps beyond the last saddle."], "members": [{"member": "Si(SiH₃)₂(OH)–GeH₃", "note": "Oxidation in several steps.", "ωB97M-V": 92.1, "PBE0-D3(BJ)": 82.9, "r²SCAN-D4": 63.5, "LC-ωPBE-D3(BJ)": 109.9, "ωB97M-V in C-PCM": 89.0}, {"member": "Si(GeH₃)(SiH₃)(OH)–GeH₃", "note": "Oxidation in several steps.", "ωB97M-V": 95.3, "PBE0-D3(BJ)": 83.5, "r²SCAN-D4": 61.2, "LC-ωPBE-D3(BJ)": 108.9, "ωB97M-V in C-PCM": 97.5}, {"member": "Si(GeH₃)₂(OH)–GeH₃", "note": "Oxidation in several steps.", "ωB97M-V": 91.2, "PBE0-D3(BJ)": 80.4, "r²SCAN-D4": 64.2, "LC-ωPBE-D3(BJ)": 110.1, "ωB97M-V in C-PCM": 89.5}], "agreement": {"margin": 4.0, "all methods": {"on_each_member's_sign": {"agree": 3, "disagree": 0}, "on_each_pair's_order": {"agree": 0, "disagree": 0, "too_close_to_tell": 3}}, "PBE0-D3(BJ) against ωB97M-V": {"on_each_member's_sign": {"agree": 3, "disagree": 0}, "on_each_pair's_order": {"agree": 0, "disagree": 0, "too_close_to_tell": 3}, "mean_difference": -10.6, "mean_absolute_difference_as_percent_of_the_mean_size": 11.4, "mean_absolute_difference_in_changes_between_members_as_percent_of_their_mean_size": null}, "r²SCAN-D4 against ωB97M-V": {"on_each_member's_sign": {"agree": 3, "disagree": 0}, "on_each_pair's_order": {"agree": 0, "disagree": 0, "too_close_to_tell": 3}, "mean_difference": -29.9, "mean_absolute_difference_as_percent_of_the_mean_size": 32.2, "mean_absolute_difference_in_changes_between_members_as_percent_of_their_mean_size": null}, "LC-ωPBE-D3(BJ) against ωB97M-V": {"on_each_member's_sign": {"agree": 3, "disagree": 0}, "on_each_pair's_order": {"agree": 0, "disagree": 0, "too_close_to_tell": 3}, "mean_difference": 16.8, "mean_absolute_difference_as_percent_of_the_mean_size": 18.1, "mean_absolute_difference_in_changes_between_members_as_percent_of_their_mean_size": null}, "ωB97M-V in C-PCM against ωB97M-V": {"on_each_member's_sign": {"agree": 3, "disagree": 0}, "on_each_pair's_order": {"agree": 1, "disagree": 0, "too_close_to_tell": 2}, "mean_difference": -0.867, "mean_absolute_difference_as_percent_of_the_mean_size": 2.5, "mean_absolute_difference_in_changes_between_members_as_percent_of_their_mean_size": null}}}, {"quantity": "the path's highest free energy above the separate reactants at 25 °C, in kJ/mol", "methods_and_checks": ["Each cluster is a free molecule, whose name gives the bond that breaks after a dash, or as atoms 1 and 2 of its SMILES, and one step's rate isn't a film's etch rate. The functionals' values are def2-TZVPD single points by PySCF 2.15.1, in SMD water unless another continuum is named, on B3LYP-D4's structures, which a learned potential proposed, and with B3LYP-D4's vibrations. Any CCSD(T) is Psi4 1.11's DLPNO, with MP2's correction to the basis limit and ωB97M-V's solvation. The separate reactants are the cluster alone, and the etchant with its waters, each at 1 mol/L but for water, which is pure. Every method's barrier is along the path whose top is the lowest found by ωB97M-V, though it may start from a minimum beside that path, and every method's highest free energy is on that same path, which needn't be the lowest by the other methods. These calculations missed their check against measurements. ωB97M-V's barriers are 13 kJ/mol (17%) off on average for molecules in water, and order 49 of 53 clearly different pairs rightly, but its differences are about as far off as the measured ones are large. Against films' etch rates it's 27 kJ/mol (30%) off for Si, Ge and their compounds, and 44 (54%) too low for metals' oxides. It orders only 24 of 35 clear pairs of films rightly, and wrongly makes nitride faster than silica in dilute HF, and Ge slower than Si in H₂O₂.", "In our oxidations by peroxides, ωB97M-V is on average 14 kJ/mol (about 12% of the barrier) above CCSD(T) at 100 highest saddles whose O–O is over 1.7 Å, by up to 49, but on average level with it at 292 shorter ones. So a barrier with a long O–O is probably too high, and its choice between two mechanisms with unlike O–O lengths is unreliable.", "The products' complex is the lowest oxidised form that was found, which may lie further steps beyond the last saddle."], "members": [{"member": "Si(SiH₃)₂(OH)–GeH₃", "ωB97M-V": 92.1, "PBE0-D3(BJ)": 82.9, "r²SCAN-D4": 63.5, "LC-ωPBE-D3(BJ)": 109.9, "ωB97M-V in C-PCM": 89.0}, {"member": "Si(GeH₃)(SiH₃)(OH)–GeH₃", "ωB97M-V": 95.3, "PBE0-D3(BJ)": 83.5, "r²SCAN-D4": 61.2, "LC-ωPBE-D3(BJ)": 108.9, "ωB97M-V in C-PCM": 97.5}, {"member": "Si(GeH₃)₂(OH)–GeH₃", "ωB97M-V": 91.2, "PBE0-D3(BJ)": 80.4, "r²SCAN-D4": 64.2, "LC-ωPBE-D3(BJ)": 110.1, "ωB97M-V in C-PCM": 89.5}], "agreement": {"margin": 4.0, "all methods": {"on_each_member's_sign": {"agree": 3, "disagree": 0}, "on_each_pair's_order": {"agree": 0, "disagree": 0, "too_close_to_tell": 3}}, "PBE0-D3(BJ) against ωB97M-V": {"on_each_member's_sign": {"agree": 3, "disagree": 0}, "on_each_pair's_order": {"agree": 0, "disagree": 0, "too_close_to_tell": 3}, "mean_difference": -10.6, "mean_absolute_difference_as_percent_of_the_mean_size": 11.4, "mean_absolute_difference_in_changes_between_members_as_percent_of_their_mean_size": null}, "r²SCAN-D4 against ωB97M-V": {"on_each_member's_sign": {"agree": 3, "disagree": 0}, "on_each_pair's_order": {"agree": 0, "disagree": 0, "too_close_to_tell": 3}, "mean_difference": -29.9, "mean_absolute_difference_as_percent_of_the_mean_size": 32.2, "mean_absolute_difference_in_changes_between_members_as_percent_of_their_mean_size": null}, "LC-ωPBE-D3(BJ) against ωB97M-V": {"on_each_member's_sign": {"agree": 3, "disagree": 0}, "on_each_pair's_order": {"agree": 0, "disagree": 0, "too_close_to_tell": 3}, "mean_difference": 16.8, "mean_absolute_difference_as_percent_of_the_mean_size": 18.1, "mean_absolute_difference_in_changes_between_members_as_percent_of_their_mean_size": null}, "ωB97M-V in C-PCM against ωB97M-V": {"on_each_member's_sign": {"agree": 3, "disagree": 0}, "on_each_pair's_order": {"agree": 1, "disagree": 0, "too_close_to_tell": 2}, "mean_difference": -0.867, "mean_absolute_difference_as_percent_of_the_mean_size": 2.5, "mean_absolute_difference_in_changes_between_members_as_percent_of_their_mean_size": null}}}, {"quantity": "the free energy of the whole reaction with the neutral reagent, between separate molecules with no explicit water at 25 °C, in kJ/mol", "methods_and_checks": ["Each cluster is a free molecule, whose name gives the bond that breaks after a dash, or as atoms 1 and 2 of its SMILES, and one step's rate isn't a film's etch rate. The functionals' values are def2-TZVPD single points by PySCF 2.15.1, in SMD water unless another continuum is named, on B3LYP-D4's structures, which a learned potential proposed, and with B3LYP-D4's vibrations. Any CCSD(T) is Psi4 1.11's DLPNO, with MP2's correction to the basis limit and ωB97M-V's solvation. The separate reactants are the cluster alone, and the etchant with its waters, each at 1 mol/L but for water, which is pure.", "Against eight measured equilibria, ωB97M-V's net reactions are 28 kJ/mol (109%) too favourable for the four in which HF replaces a borate's OH, and 6 (47%) off on average for the rest."], "members": [{"member": "Si(SiH₃)₂(OH)–GeH₃", "ωB97M-V": -444.5, "PBE0-D3(BJ)": -422.0, "r²SCAN-D4": -433.3, "LC-ωPBE-D3(BJ)": -437.7, "CCSD(T)": -450.1, "ωB97M-V in C-PCM": -441.5}, {"member": "Si(GeH₃)(SiH₃)(OH)–GeH₃", "ωB97M-V": -444.9, "PBE0-D3(BJ)": -422.3, "r²SCAN-D4": -433.7, "LC-ωPBE-D3(BJ)": -438.1, "CCSD(T)": -450.2, "ωB97M-V in C-PCM": -442.2}, {"member": "Si(GeH₃)₂(OH)–GeH₃", "ωB97M-V": -446.1, "PBE0-D3(BJ)": -423.2, "r²SCAN-D4": -434.9, "LC-ωPBE-D3(BJ)": -439.2, "CCSD(T)": -451.6, "ωB97M-V in C-PCM": -443.7}], "agreement": {"margin": 4.0, "all methods": {"on_each_member's_sign": {"agree": 3, "disagree": 0}, "on_each_pair's_order": {"agree": 0, "disagree": 0, "too_close_to_tell": 3}}, "PBE0-D3(BJ) against ωB97M-V": {"on_each_member's_sign": {"agree": 3, "disagree": 0}, "on_each_pair's_order": {"agree": 0, "disagree": 0, "too_close_to_tell": 3}, "mean_difference": 22.7, "mean_absolute_difference_as_percent_of_the_mean_size": 5.1, "mean_absolute_difference_in_changes_between_members_as_percent_of_their_mean_size": null}, "r²SCAN-D4 against ωB97M-V": {"on_each_member's_sign": {"agree": 3, "disagree": 0}, "on_each_pair's_order": {"agree": 0, "disagree": 0, "too_close_to_tell": 3}, "mean_difference": 11.2, "mean_absolute_difference_as_percent_of_the_mean_size": 2.5, "mean_absolute_difference_in_changes_between_members_as_percent_of_their_mean_size": null}, "LC-ωPBE-D3(BJ) against ωB97M-V": {"on_each_member's_sign": {"agree": 3, "disagree": 0}, "on_each_pair's_order": {"agree": 0, "disagree": 0, "too_close_to_tell": 3}, "mean_difference": 6.83, "mean_absolute_difference_as_percent_of_the_mean_size": 1.5, "mean_absolute_difference_in_changes_between_members_as_percent_of_their_mean_size": null}, "CCSD(T) against ωB97M-V": {"on_each_member's_sign": {"agree": 3, "disagree": 0}, "on_each_pair's_order": {"agree": 0, "disagree": 0, "too_close_to_tell": 3}, "mean_difference": -5.47, "mean_absolute_difference_as_percent_of_the_mean_size": 1.2, "mean_absolute_difference_in_changes_between_members_as_percent_of_their_mean_size": null}, "ωB97M-V in C-PCM against ωB97M-V": {"on_each_member's_sign": {"agree": 3, "disagree": 0}, "on_each_pair's_order": {"agree": 0, "disagree": 0, "too_close_to_tell": 3}, "mean_difference": 2.7, "mean_absolute_difference_as_percent_of_the_mean_size": 0.6, "mean_absolute_difference_in_changes_between_members_as_percent_of_their_mean_size": null}}}]}